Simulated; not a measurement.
{"formula": "TlICl4", "space_group": "Fddd", "property": "orbital make-up of the electronic states", "method": {"name": "r²SCAN+rVV10, with Löwdin's projections of the states", "program": "our DFT code", "known_error": "In our tests on 61 crystals, our DFT code and VASP agreed within 0.05 eV on a centre and 1 point on a share nine times in ten, but another choice of orbitals often changes a share by 10 to 60% of itself, and typically moves a centre by 0.1 eV, or by 0.3 for an early metal's d and 0.7 for a metal's p."}, "notes": ["Our DFT code projects the states on free atoms' orbitals, made orthogonal by Löwdin's method, and our own script averages over energy, so counts and shares are approximate.", "A shell's centre is the mean energy of the middle 80% of its filled states, over all its element's atoms, and its marks are the means around their 10% and 90% points. Its count includes its share of the bonds, so a formally empty shell has one too.", "Energies are from the valence-band top, and states are counted down to −17 eV. A shell may have gaps between its marks, so its centre is a mean and needn't be a level. Weight in a distant band can pull a mark far out, and the centre too.", "The shares of the highest filled and the lowest empty state are means over any states that are degenerate with them. Those within 0.3 eV can differ, since a flatter band nearby can outweigh that state.", "The rest of the states lies in shells that aren't named, such as most elements' outer s, or in no orbital, as between the atoms.", "These states are calculated without spin–orbit coupling, which would split I 5p and Tl 6p.", "The remaining notes are on the crystal's structure and ground state.", "The gap of a halide in r²SCAN+rVV10 is typically 25 to 35% too narrow, by our tests.", "With spin–orbit coupling a gap in r²SCAN+rVV10 is usually too narrow, so it needn't be nearer the real one than the gap without."], "values": {"filled_shells": {"Tl 6s": {"electrons_per_atom": 2.0, "centre_eV": -3.25, "lower_mark_eV": -4.6, "upper_mark_eV": -0.9}, "Tl 6p": {"electrons_per_atom": 0.7, "centre_eV": null, "lower_mark_eV": null, "upper_mark_eV": -1.7}, "I 5p": {"electrons_per_atom": 3.9, "centre_eV": null, "lower_mark_eV": null, "upper_mark_eV": -0.3}, "Cl 3p": {"electrons_per_atom": 5.4, "centre_eV": -2.25, "lower_mark_eV": -4.9, "upper_mark_eV": -1.0}}, "shares_within_0.3_eV_of_the_valence_band_top_percent": {"I 5p": 49, "Cl 3p": 47, "Tl 6s": 2, "Tl 6p": 1, "the rest": 1}, "shares_within_0.3_eV_of_the_conduction_band_bottom_percent": {"I 5p": 48, "Cl 3p": 39, "Tl 6p": 5, "the rest": 7}, "shares_of_the_highest_filled_state_percent": {"I 5p": 49, "Cl 3p": 45, "Tl 6s": 4, "Tl 6p": 1, "the rest": 1}, "shares_of_the_lowest_empty_state_percent": {"I 5p": 49, "Cl 3p": 37, "Tl 6p": 7, "the rest": 7}}, "structure": {"origin_choice": 2, "cell": {"a": 8.964, "b": 12.413, "c": 13.624}, "sites": [["Tl", "8a", 0.125, 0.125, 0.125], ["I", "8b", 0.125, 0.125, 0.625], ["Cl", "32h", 0.0723, 0.3612, 0.0068]], "relaxed_in": "r²SCAN+rVV10", "starting_structure": "a calculated one from the Alexandria database"}, "ground_state": {"method": "r²SCAN+rVV10", "program": "our DFT code", "energy_above_hull_meV_per_atom": 60, "magnetic_order": "none"}, "notes_on_the_results": {"notes": ["Part of Tl 6p lies far down, among the s bands, which pull its lower mark down to −15.4 eV, and can pull its centre too, which comes out at −5.37 eV, so neither is given as a value.", "Part of I 5p lies far down, among the s bands, which pull its lower mark down to −9.0 eV, and can pull its centre too, which comes out at −3.86 eV, so neither is given as a value."]}, "run_times": {"this_property": ["Our DFT code, r²SCAN+rVV10 single point with density of states (12 atoms, 4×4×4 k-mesh, 9×9×9 k-mesh for the density of states): 14 s on 16 vCPUs (AMD EPYC)."]}}